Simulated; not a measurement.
{"formula": "Mg5AuIn4", "space_group": "P4/mmm", "property": "Bader charges", "method": {"name": "r²SCAN, with Bader's analysis of the density", "program": "our DFT code", "known_error": "In our tests on over 100 crystals, our DFT code's and VASP's mean charges of an element differed by 0.01 e in the median, and by about 0.3 e at most, in perchlorates, where our DFT code's match a calculation with all the electrons."}, "notes": ["Sites are numbered by element in the order of the structure's list, and are given only where an element's atoms differ by 0.05 e or more.", "A Bader charge is not an oxidation state: in a salt it's usually smaller, and in an alloy it also counts how the atoms share the space.", "Our own script averages the atoms' charges, and gives any maximum of the density on a bond between two like atoms of a non-metal or metalloid to those atoms.", "Electrons between the atoms, as in an electride, count as an atom's unless the density has a maximum there.", "The values leave out spin–orbit coupling."], "caution": "The crystal's structure or ground state is in some doubt; see the notes after the results.", "values": {"mean_charges_e": {"Mg": 1.47, "Au": -2.03, "In": -1.33}, "charges_of_unlike_sites_e": {"Mg1": 1.41, "Mg2": 1.42, "Mg3": 1.56, "In1": -1.41, "In2": -1.26}, "mean_basin_volumes_Å3": {"Mg": 7.6, "Au": 32.9, "In": 36.6}}, "structure": {"cell": {"a": 3.224, "c": 20.913}, "sites": [["Mg", "1a", 0, 0, 0], ["Mg", "2g", 0, 0, 0.2096], ["Mg", "2g", 0, 0, 0.4214], ["Au", "1d", 0.5, 0.5, 0.5], ["In", "2h", 0.5, 0.5, 0.1049], ["In", "2h", 0.5, 0.5, 0.3137]], "relaxed_in": "r²SCAN", "starting_structure": "a calculated one from the Alexandria database"}, "ground_state": {"method": "r²SCAN", "program": "our DFT code", "energy_above_hull_meV_per_atom": 11, "magnetic_order": "none"}, "notes_on_the_results": {"notes": ["The remaining notes are on the crystal's structure and ground state.", "The crystal's relaxation moved far from the starting structure."]}, "run_times": {"this_property": ["Our DFT code, r²SCAN single point with Bader charges (10 atoms, 484 k-points): 17 s on 4 vCPUs (AMD EPYC)."]}}